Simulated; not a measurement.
{"formula": "Lu2O3", "space_group": "Ia-3", "property": "relaxed structure and ground state", "method": {"name": "rev-vdW-DF2", "program": "VASP 6.6.1", "in_general": "The crystal is relaxed with density functional theory in VASP, a plane-wave PAW code, using rev-vdW-DF2, a nonlocal van der Waals functional, with spin. DFT starts from a learned potential's guess (PET-MAD or PET-OMat) where that lies near the starting structure, and from the starting structure too where the guess goes far. A few collinear magnetic orders are tried wherever a moment survives, and the relaxation keeps the starting symmetry unless such an order lowers it. All this is at 0 K, for perfectly ordered crystals, without zero-point energy, spin–orbit coupling or a Hubbard U. VASP gives the energies, forces and stresses, and our own optimiser moves the atoms and the cell, with the stress corrected for the finite cutoff."}, "values": {"volume_Å3_per_atom": 13.9, "density_g_per_cm3": 9.51, "formation_energy_eV_per_atom": -3.711, "band_gap_eV": 3.58, "least_direct_gap_eV": 3.58, "magnetic_order": "none"}, "structure": {"cell": {"a": 10.361}, "sites": [["Lu", "8a", 0, 0, 0], ["Lu", "24d", 0.2831, 0, 0.25], ["O", "48e", 0.0973, 0.142, 0.6297]], "relaxed_in": "rev-vdW-DF2", "starting_structure": "a published one from the Crystallography Open Database, whose coordinates are uncertain", "before_relaxation": {"space_group": "Ia-3", "cell": {"a": 10.396}, "sites": [["Lu", "8a", 0, 0, 0], ["Lu", "24d", 0.28, 0, 0.25], ["O", "48e", 0.105, 0.135, 0.63]]}}, "measured": ["Measured at an unlisted temperature: a = 10.396 Å (Bommer, Zeitschrift für anorganische und allgemeine Chemie 241, 273, 1939; COD 1537844). Cells that old were often given in kX units, and so may be 0.2% too short. The relaxed volume is 1.0% smaller. Only the cell is compared, since that entry's coordinates are uncertain."], "notes_on_the_results": {"notes": ["Relaxed Lu₂O₃: space group Ia-3, 40 atoms in the primitive cell, 13.90 Å³ per atom, 9.51 g/cm³", "Neighbours: Lu1 has 6 O at 2.23 Å [LuO₆ octahedron, angles 80 to 100°]. Lu2 has 6 O (2 at 2.19, 2 at 2.22 and 2 at 2.29 Å). O has 4 Lu at 2.19 to 2.29 Å. The shortest Lu–Lu distance is 3.43 Å.", "Formation energy: −3.711 eV per atom, from hcp Lu (space group P6_3/mmc) and O₂ molecules.", "Magnetism: no moments survive from a start with parallel spins.", "Band gap (rev-vdW-DF2): 3.58 eV, direct, at Γ."]}, "run_times": {"this_calculation": ["The learned potential PET-MAD, first guess at the structure, which DFT may not use (40 atoms): 10 s on 4 vCPUs (Intel Xeon).", "VASP, rev-vdW-DF2 single point, 2 runs (40 atoms): 4.2 min (2×2×2 k-mesh, spin-polarised, light settings) and 7.6 min (32 k-points) on 32 vCPUs (AMD EPYC).", "The learned potential PET-OMat, finite-difference Hessian to precondition DFT's relaxation (40 atoms): 9 s on 4 vCPUs (Intel Xeon).", "VASP, rev-vdW-DF2 relaxation (40 atoms, 2×2×2 k-mesh, 6 steps): 22 min on 32 vCPUs (AMD EPYC).", "VASP, rev-vdW-DF2 single point with band energies (40 atoms, 3×3×3 k-mesh, bands at 27 k-points): 13 min on 32 vCPUs (AMD EPYC).", "Together these used 25 vCPU-hours."]}}